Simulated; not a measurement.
{"formula": "Ga1.25Al0.75O3", "space_group": "C2/m", "property": "random alloy", "of": {"alloy": "(Ga1-xAlx)2O3", "x": 0.375}, "method": {"name": "r²SCAN on a special quasirandom cell of 120 atoms, at 0 K and without the entropy of mixing; the gap is HSE06's without spin–orbit coupling, self-consistent on one k-point, plus what a dense mesh adds in the end members, and with degenerate band edges averaged", "program": "The DFT code, and icet 4.0 for the arrangement", "known_error": "In our tests on crystals other than halides to which it gave 4 to 6 eV, HSE06 missed 14 measured band gaps by 0.4 eV on average, nearly always too narrow, and 28 edges of absorption by as much, either way; in 15 alloys, mostly of tetrahedral semiconductors, its bowing was 0.2 eV off on average."}, "notes": ["The distances are means over each shared site's 4 or 6 nearest atoms.", "Al is spread evenly over 2 kinds of site, though real atoms may prefer one.", "The formation energy is relative to fcc Al, α-Ga and O₂ molecules.", "Our list of phases has no other structure of this formula, so none was compared.", "Coordinates of k are in the reciprocal axes of the conventional cell."], "structure": {"cell": {"a": 12.095, "b": 2.99, "c": 5.736, "beta": 103.89}, "sites": [[{"Ga": 0.625, "Al": 0.375}, "4i", 0.0903, 0, 0.2948], [{"Ga": 0.625, "Al": 0.375}, "4i", 0.3415, 0, 0.1849], ["O", "4i", 0.1627, 0, 0.6087], ["O", "4i", 0.1735, 0, 0.0651], ["O", "4i", 0.496, 0, 0.7568]], "relaxed_in": "r²SCAN", "starting_structure": "one between the relaxed Ga2O3 and Al2O3, both begun in the structure of Ga2O3, which is a measured one from the Crystallography Open Database"}, "values": {"band_gap_eV": 4.89, "band_gap_with_spin_orbit_eV": 4.89, "gap_type": "indirect", "valence_top_at": "near k = (1, 0.1, −0.5)", "conduction_bottom_at": "Γ", "least_direct_gap_eV": 5.01, "bowing_at_this_x_eV": 0.84, "end_members_gaps_in_this_structure_eV": {"Ga2O3": 4.18, "Al2O3": 6.57}, "mixing_energy_meV_per_atom": 5.0, "interaction_parameter_eV_per_shared_site": 0.053, "formation_energy_eV_per_atom": -2.532, "density_g_per_cm3": 5.12, "volume_Å3_per_atom": 10.07, "volume_above_vegards_law_percent": 0.0, "mean_nearest_neighbour_distances_Å": {"Ga–O": 1.93, "Al–O": 1.87}}, "ground_state": {"method": "r²SCAN", "program": "dft", "energy_above_hull_meV_per_atom": 13}, "notes_on_the_results": {"notes": ["Among measured and predicted phases the hull is of Ga2O3 (C2/m) and Al2O3 (R-3c), and lies 8 meV per atom below the end members in this structure, from which the mixing energy is taken.", "The structure is the supercell's average, in Ga2O3's symmetry, and the atoms lie up to 0.11 Å from its sites. A learned potential took the relaxation's first steps, and DFT finished it."]}, "run_times": {"this_property": ["r²SCAN single point, 6 runs (10 atoms): from 5 s (450 k-points) to 13 s (96 k-points, spin-polarised) on 4 vCPUs, summing to 59 s.", "r²SCAN relaxation, 2 runs (10 atoms, 96 k-points): 7 s (5 steps) and 18 s (6 steps) on 4 vCPUs.", "r²SCAN relaxation (120 atoms, 2×2×2 k-mesh, 5 steps): 11 min on 16 vCPUs (Intel Xeon).", "r²SCAN single point with band energies, 7 runs (10 atoms): from 3 s (12 k-points, bands at 4 k-points) to 12 s (96 k-points, bands at 179 k-points) on 4 vCPUs, summing to 42 s.", "r²SCAN single point with band energies (120 atoms, 1 k-point, bands at 6 k-points): 71 s on 16 vCPUs (AMD EPYC).", "The learned potential PET-MAD, relaxations of the shaken end members, with the choice of their supercell (120 atoms): 35 s on 4 vCPUs (Intel Xeon).", "HSE06 single point with band energies, 4 runs (10 atoms, bands at 4 k-points): from 12 s to 42 s (both of those: 12 k-points) on 16 vCPUs, summing to 92 s.", "icet and the learned potential PET-MAD, search for a special quasirandom structure, and its relaxation to start DFT from (120 atoms): 28 s on 4 vCPUs (Intel Xeon).", "r²SCAN+SOC single point with band energies, 2 runs (10 atoms, 12 k-points, bands at 4 k-points): 10 to 29 s each on 4 vCPUs.", "HSE06 single point with unfolded bands (120 atoms, 1 k-point, bands at 4 k-points): 14 min on 16 vCPUs (AMD EPYC).", "Together these used 7.6 vCPU-hours.", "Its runs, timed or not, include those on its pure end members."]}}